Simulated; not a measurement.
{"formula": "ZrI3", "space_group": "Pmmn", "property": "a structure, formation energy and energy above competing phases from up to four learned potentials", "method": {"name": "a look by learned potentials, starting from the crystal as relaxed in r²SCAN+rVV10", "program": "UPET 0.3.1; MACE 0.3.16; ASE 3.30", "run_in": "the learned potential PET-MAD", "as_run": ["Learned potentials relaxed the crystal again, with its symmetry kept, so the structure and all values here come from their relaxations and not from DFT's. They give no moments and no gap. This is PET-MAD's structure."], "in_general": "Up to four learned potentials, and not DFT, relax the crystal, its elements and its likeliest competing phases: PET-MAD 1.6 and PET-OMATPES, which learned r²SCAN, and PET-OMat and MACE-MPA-0, which learned PBE. The first that suits it gives the values. None has dispersion or tells magnetic orders apart. For nine in ten dense, nonmagnetic crystals, volume was within 1% of r²SCAN's, and energy above competing phases within 25 meV per atom. ASE relaxes each structure, and our own scripts compare their energies. A gas is taken as a solid, with a fixed correction to r²SCAN's gas in the potentials that learned that functional.", "caveats": ["This crystal's bonds form no network in three dimensions. If its parts are held together only weakly, the volume can be far off, since the energy then changes little with the gaps between them and no potential has dispersion.", "An early structure has it in P6₃/mcm. This is the later one, in Pmmn, with Zr in pairs."]}, "notes": ["potential | learned from | space group | volume (Å³ per atom) | formation energy (eV per atom) | height above the lowest mixture (meV per atom) | height above the formula's lowest other listed structure (meV per atom)", "This crystal's bonds form no network in three dimensions. If its parts are held together only weakly, the volume can be far off, since the energy then changes little with the gaps between them and no potential has dispersion.", "Fixed settings of the potentials' relaxations of a crystal and its competing phases, unless a run says otherwise: BFGS moves the atoms and the cell together, in steps of up to 0.15 Å, until the forces are under 0.003 eV/Å or ten energies in a row lie within 0.04 meV per atom. It stops after 300 steps, or fewer in a cell of over 20 atoms, and has then settled only if its energy moved by under 2 meV per atom in the last fifth of those steps."], "structure": {"origin_choice": 2, "cell": {"a": 6.627, "b": 12.664, "c": 7.317}, "sites": [["Zr", "4f", 0.0171, 0.25, 0.2468], ["I", "2a", 0.25, 0.25, 0.9146], ["I", "2b", 0.25, 0.75, 0.4305], ["I", "4e", 0.25, 0.0838, 0.4135], ["I", "4e", 0.25, 0.5886, 0.9139]], "relaxed_in": "r²SCAN+rVV10", "starting_structure": "a calculated one from the Materials Project"}, "values": {"volume_in_a_learned_potential_at_its_own_relaxed_structure_in_Å³_per_atom": 40.62, "formation_energy_in_a_learned_potential_at_its_own_relaxed_structures_in_eV_per_atom": -1.123, "energy_above_competing_phases_in_a_learned_potential_at_its_own_relaxed_structures_in_meV_per_atom": -51}, "notes_on_the_results": {"notes": ["Learned potentials relaxed the crystal again, with its symmetry kept, so the structure and all values here come from their relaxations and not from DFT's. They give no moments and no gap. This is PET-MAD's structure.", "Relaxed ZrI₃: space group Pmmn, 16 atoms in the primitive cell, 40.62 Å³ per atom, 4.82 g/cm³", "{\"group\": \"Pmmn\", \"origin\": 2, \"cell\": {\"a\": 6.706, \"b\": 12.948, \"c\": 7.484}, \"sites\": [[\"Zr\", \"4f\", 0.019, 0.25, 0.2487], [\"I\", \"2a\", 0.25, 0.25, 0.9238], [\"I\", \"2b\", 0.25, 0.75, 0.437], [\"I\", \"4e\", 0.25, 0.0874, 0.4114], [\"I\", \"4e\", 0.25, 0.5927, 0.9084]]}", "Neighbours: Zr has 6 I (3 at 2.88 and 3 at 2.96 Å) and 2 Zr at 3.10 and 3.61 Å [ZrI₆ octahedron, angles 87 to 94°]. I1 has 2 Zr at 2.88 Å (65° apart). I2 has 2 Zr at 2.96 Å (75° apart). I3 has 2 Zr at 2.88 Å (65° apart). I4 has 2 Zr at 2.96 Å (75° apart).", "The strongest bonds, judged by their lengths, form chains, and the shortest contact between those is I–I at 4.26 Å.", "PET-MAD | r²SCAN | Pmmn | 40.62 | −1.123 | −51 | 1", "PET-OMat | PBE | P6_3/mcm | 51.19 | −0.982 | −60 | −1", "MACE-MPA-0 | PBE | P6_3/mcm | 44.11 | −0.971 | −53 | 0", "Each potential's energies are on its own scale. It relaxed the elements too, and the listed phases that were likeliest to compete: 7 compounds of other formulas and 3 other structures of this formula. In PET-MAD the energy above these competing phases is −51 meV per atom, which is the height above the mixture. The crystal lies within 5 meV per atom of the lowest other listed structure in that potential, which counts as a tie.", "PET-OMATPES gave no structure, since the crystal's parts lie further apart than it can feel. Given the above, the following numbers count as no result, and can be far off. PET-OMATPES, which ended with a gap too wide for it to feel across, gave a volume of 40.77 Å³ per atom, a formation energy of −1.146 eV per atom, a height of −71 meV per atom above the lowest mixture and a height of 0 meV per atom above the formula's lowest other listed structure.", "In PET-MAD, the lowest mixture is 62% ZrI₄ (structure by analogy, space group C2/c) and 38% ZrI₂ (from the Materials Project, space group Pmn2_1), by atoms. In PET-OMat, it is 62% ZrI₄ (space group P2/c) and 38% ZrI₂ (from the Materials Project, space group P2_1/m), by atoms. In MACE-MPA-0, it is 62% ZrI₄ (space group P2/c) and 38% ZrI₂ (from the Materials Project, space group Pnma, relaxed from P2_1/m), by atoms. In PET-OMATPES, it is 62% ZrI₄ (structure by analogy, space group C2/c) and 38% ZrI₂ (from the Materials Project, space group P2_1/m), by atoms. In PET-MAD and PET-OMATPES, the formula's lowest other listed structure is ZrI₃ (from our own calculations, space group P-62m). In PET-OMat and MACE-MPA-0, it is ZrI₃ (from the Materials Project, space group P6_3/mcm).", "Relaxing the crystal took 16 steps in PET-MAD, 25 steps in PET-OMat and 20 steps in MACE-MPA-0."]}, "run_times": {"this_calculation": ["The learned potentials MACE-MPA-0, PET-MAD, PET-OMat and PET-OMATPES, relaxation in each, 15 runs: from 21 s (16 atoms) to 85 s (30 atoms) on 4 vCPUs, summing to 11 min."]}}